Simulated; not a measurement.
{"formula": "C15H13BrN2", "space_group": "P-1", "property": "orbital make-up of the electronic states", "method": {"name": "r²SCAN+rVV10, with Löwdin's projections of the states", "program": "our DFT code", "known_error": "In our tests on 61 crystals, our DFT code and VASP agreed within 0.05 eV on a centre and 1 point on a share nine times in ten, but another choice of orbitals often changes a share by 10 to 60% of itself, and typically moves a centre by 0.1 eV, or by 0.3 for an early metal's d and 0.7 for a metal's p."}, "notes": ["Our DFT code projects the states on free atoms' orbitals, made orthogonal by Löwdin's method, and our own script averages over energy, so counts and shares are approximate.", "A shell's centre is the mean energy of the middle 80% of its filled states, over all its element's atoms, and its marks are the means around their 10% and 90% points. Its count includes its share of the bonds, so a formally empty shell has one too.", "Energies are from the valence-band top, and states are counted down to −12 eV. A shell may have gaps between its marks, so its centre is a mean and needn't be a level. Weight in a distant band can pull a mark far out, and the centre too.", "The shares of the highest filled and the lowest empty state are means over any states that are degenerate with them. Those within 0.3 eV can differ, since a flatter band nearby can outweigh that state.", "The rest of the states lies in shells that aren't named, such as most elements' outer s, or in no orbital, as between the atoms.", "These states are calculated without spin–orbit coupling, which would split Br 4p.", "The remaining notes are on the crystal's structure and ground state.", "In a crystal of molecules, the gap in r²SCAN+rVV10 was typically 35 to 45% narrower than by G₀W₀ in our tests."], "caution": "Some of these results are doubtful; see the notes after them.", "structure": {"cell": {"a": 8.887, "b": 9.065, "c": 9.06, "alpha": 72.43, "beta": 77.03, "gamma": 60.71}, "sites": [["C", "2i", -0.0003, 0.3431, 0.3643], ["C", "2i", 0.0672, 0.8607, 0.1757], ["C", "2i", 0.1009, 0.9299, 0.2747], ["C", "2i", 0.1874, 0.2172, 0.3271], ["C", "2i", 0.1871, 0.6973, 0.1522], ["C", "2i", 0.2522, 0.8357, 0.351], ["C", "2i", 0.2853, 0.8965, 0.4667], ["C", "2i", 0.288, 0.2001, 0.6418], ["C", "2i", 0.2956, 0.0669, 0.5898], ["C", "2i", 0.3283, 0.1595, 0.7932], ["C", "2i", 0.3505, 0.8958, 0.6808], ["C", "2i", 0.3379, 0.6, 0.2274], ["C", "2i", 0.376, -0.0084, 0.8876], ["C", "2i", 0.3908, 0.8578, 0.8323], ["C", "2i", 0.3693, 0.6698, 0.3269], ["H", "2i", 0.0518, 0.0671, 0.8805], ["H", "2i", 0.0358, 0.5359, 0.7242], ["H", "2i", -0.0173, 0.3723, 0.4772], ["H", "2i", 0.0044, 0.056, 0.2952], ["H", "2i", 0.0898, 0.7081, 0.6323], ["H", "2i", 0.2044, 0.1738, 0.2219], ["H", "2i", 0.251, 0.3296, 0.5691], ["H", "2i", 0.2709, 0.2798, 0.3069], ["H", "2i", 0.3211, 0.2598, 0.8402], ["H", "2i", 0.3998, -0.0342, 1.007], ["H", "2i", 0.4283, 0.7292, 0.9066], ["H", "2i", 0.4313, 0.4721, 0.2102], ["H", "2i", 0.4866, 0.5945, 0.386], ["N", "2i", 0.2531, 0.0645, 0.4537], ["N", "2i", 0.3456, 0.7919, 0.6003], ["Br", "2i", 0.1469, 0.6075, 0.0079]], "relaxed_in": "r²SCAN+rVV10", "starting_structure": "a measured one from the Crystallography Open Database"}, "values": {"filled_shells": {"C 2p": {"electrons_per_atom": 2.8, "centre_eV": -4.85, "lower_mark_eV": -9.4, "upper_mark_eV": -1.0}, "H 1s": {"electrons_per_atom": 0.7, "centre_eV": -5.61, "lower_mark_eV": -10.2, "upper_mark_eV": -3.2}, "N 2p": {"electrons_per_atom": 3.5, "centre_eV": -4.39, "lower_mark_eV": -10.0, "upper_mark_eV": -0.6}, "Br 4p": {"electrons_per_atom": 5.0, "centre_eV": -2.54, "lower_mark_eV": -5.7, "upper_mark_eV": -1.1}}, "shares_within_0.3_eV_of_the_valence_band_top_percent": {"C 2p": 77, "N 2p": 18, "Br 4p": 4, "H 1s": 1, "the rest": 1}, "shares_within_0.3_eV_of_the_conduction_band_bottom_percent": {"C 2p": 82, "N 2p": 10, "Br 4p": 2, "H 1s": 1, "the rest": 5}, "shares_of_the_highest_filled_state_percent": {"C 2p": 80, "N 2p": 18, "Br 4p": 2, "the rest": 1}, "shares_of_the_lowest_empty_state_percent": {"C 2p": 82, "N 2p": 9, "Br 4p": 2, "H 1s": 1, "the rest": 6}}, "ground_state": {"method": "r²SCAN+rVV10", "program": "our DFT code", "energy_above_hull_meV_per_atom": 206, "magnetic_order": "none"}, "notes_on_the_results": {"notes": ["What a shell has below the lowest energy that is counted, as in the 2s bands of N, O and F, is left out, so its count can be short. That limit may run through a band here, so the marks and centres of H 1s and N 2p may depend on it.", "The remaining notes are on the crystal's structure and ground state.", "Its volume ends 7% smaller than in the measured structure from which it began. The calculation leaves out thermal and zero-point expansion."]}, "run_times": {"this_property": ["Our DFT code, r²SCAN+rVV10 single point with density of states (62 atoms, 48 k-points, 392-point k-mesh for the density of states): 2.8 min on 16 vCPUs (AMD EPYC)."]}}